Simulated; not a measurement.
{"title": "The resistivity that dilute O adds to Cu3Al", "method": "Plane-wave PAW DFT in our DFT code, at 570 eV with a Fermi–Dirac smearing of 0.1 eV. In a small cell of 64 sites, r²SCAN relaxed each defect from one or more shaken starts with no symmetry, and the lowest end was searched for lower electronic and magnetic states in each functional but LAK, which is run without spin, and only where r²SCAN finds no moment. A moment that gains under 0.01 eV is dropped. That form, and up to two within 0.2 eV of it, were then relaxed with their symmetry held in a large cell of 192 sites at the crystal's own lattice, which chose between them. The resistivity is that of a lone defect in the infinite metal, to all orders in the large cell's self-consistent potential (on 4×4×4 k-points), and is averaged over its equivalent sites and orientations. One at.% is one defect for each 100 of the crystal's atoms. Between the sites, a separate search in that small cell began from the host's own relaxed interstitials, with the guest in the place of a neighbouring host atom. Up to five of its lowest new ends were further starts, and were ranked in the large cell too. One is taken if it's lower by about 0.02 eV or more. At the Al site, a separate search in that small cell began with the guest in holes beside the empty site, or in the place of an unlike neighbour that had moved onto it. A few of its lowest new ends were further starts, and were ranked in the large cell too. One is taken if it's lower by about 0.02 eV or more. At the Al site, a lower form of another sort, with the guest well off that site or a host atom off its own, is given separately, as a pair. Its gain is from the final runs, while the energies of the next lowest ends are the relaxations', so the two can differ. PBEsol, RPBE and LAK take the same structure, scaled to their own volume of the crystal. It's the cold, dilute limit, with no phonons, clusters or Kondo effect, and with no spin–orbit coupling unless that is named.", "our tests": "In our r²SCAN tests on about ten symmetric defects in six good metals, a denser mesh or a smearing of 0.04 eV changed the resistivity by at most 2%, and a cell of half the size by at most 4% (or 5% for one very weak scatterer). On 28 impurities' places, about twice as many fresh starts of the same kinds found nothing lower by more than about 0.01 eV, but other kinds of start often did. The functionals' spread is no bound on the error. Every guest between the sites also had a separate search, which began with it in a host atom's place. That found a lower form for about one in twelve, all in compounds, and their records give that form or tell of it. About half of all the guests between the sites also had a wider search in VASP, which led to a form lower than ours for about 4% of them, so some of the rest probably have one too. Where H, B, C, N, O, F, P, S, Cl or Ar stands for a host atom, it was also searched from farther off that site. That found a lower form or pair at about one site in five, as their records say. Other guests had that search only in a few roomy hosts. About 600 of the searched sites also had a wider search in VASP, which led to a still lower form or pair at about 4% of them, so some of the rest probably have one too.", "lab check": "This method passed its lab check on elemental metals. The main method differed from the measured residual resistivities of 67 solutes and vacancies, in 12 elemental metals, by 30% on average, where our limit for passing is 35%. The 6 vacancies were off by a factor of 1.6 on average (5 too high), and the 12 solutes in cobalt by a factor of 1.6 on average (11 too low). The worst was a magnetic solute, too low by a factor of 4.9 in r²SCAN, but within a quarter in three other functionals. The main method differed from 6 less certain values, among them Ru's only two, by a factor of 2.3 on average. We found no measurement for Rh, Ir or a compound.", "host": {"formula": "Cu3Al", "structure": "space group Pmmn", "space group": "Pmmn (59)", "a, b and c in r²SCAN, Å": [4.187, 5.14, 4.477]}, "defects": [{"defect": "O between the sites", "the added resistivity in the dilute limit, in µΩ·cm per at.%, as a mean over directions": {"r²SCAN": 11.3, "PBEsol": 11.1, "RPBE": 10.7, "LAK": 11.4}, "the methods' range, as % of their mean": 6, "that resistivity along each axis, in r²SCAN": {"a": 8.91, "b": 12.8, "c": 12.2}, "that resistivity from the small cell, in r²SCAN": {"relaxed": 11.2}, "the relaxed defect, in r²SCAN": {"nearest atoms' distances from it, Å (and those of their sites in the perfect crystal)": ["2 Al at 1.86 (1.81)", "2 Cu at 2.06 (1.82)", "2 Cu at 2.07 (1.83)"], "largest move of a host atom, Å": 0.25, "swelling of the crystal at a fixed number of sites, Å³, from the stress": 10.5, "Bader charge, e": -1.58, "host atoms' median Bader charges, e": {"Al": 1.7}}, "search": {"starts": 10, "of which ended in this form": 2, "next lowest ends, in r²SCAN": [{"eV higher, in the large cell": 0.09, "nearest atoms": {"Al": 2, "Cu": 2}, "shortest distance, Å": 1.75}, {"eV higher, in the small cell": 0.52, "nearest atoms": {"Al": 1, "Cu": 4}, "shortest distance, Å": 1.77}, {"eV higher, in the small cell": 0.57, "nearest atoms": {"Al": 2, "Cu": 3}, "shortest distance, Å": 1.9}]}}, {"defect": "O bound to a vacancy on the Al site", "the added resistivity in the dilute limit, in µΩ·cm per at.%, as a mean over directions": {"r²SCAN": 15.5, "PBEsol": 15.1, "RPBE": 14.8, "LAK": 15.9}, "the methods' range, as % of their mean": 7, "that resistivity along each axis, in r²SCAN": {"a": 12.2, "b": 17.2, "c": 17.2}, "that resistivity from the small cell, in r²SCAN": {"relaxed": 15.4, "with the host's atoms left on their sites": 15.0}, "the relaxed defect, in r²SCAN": {"nearest atoms' distances from it, Å (and those of their sites in the perfect crystal)": ["1 Al at 1.80 (1.67)", "1 Cu at 1.98 (1.82)", "2 Cu at 1.98 (1.83)", "1 Cu at 1.99 (1.84)"], "largest move of a host atom, Å": 0.17, "distance from the site's middle, Å": 1.96, "swelling of the crystal at a fixed number of sites, Å³, from the stress": 4.2, "Bader charge, e": -1.39, "host atoms' median Bader charges, e": {"Al": 1.7}}, "search": {"starts": 7, "of which ended in this form": 2, "next lowest ends, in r²SCAN": [{"eV higher, in the small cell": 0.73, "nearest atoms": {"Cu": 4}, "shortest distance, Å": 1.98}, {"eV higher, in the small cell": 1.56, "nearest atoms": {"Cu": 5}, "shortest distance, Å": 1.97}]}, "doubts": ["Some of these results are doubtful; see the notes after them."], "notes_on_the_results": {"doubts": ["In r²SCAN it's only metastable, since the same atoms are 0.67 eV lower as a pair: O at a vacancy of Cu, near Cu on the Al site."]}}, {"defect": "O bound to a vacancy on the Cu site 2b", "the added resistivity in the dilute limit, in µΩ·cm per at.%, as a mean over directions": {"r²SCAN": 12.7, "PBEsol": 12.4, "RPBE": 11.9, "LAK": 12.8}, "the methods' range, as % of their mean": 7, "that resistivity along each axis, in r²SCAN": {"a": 9.93, "b": 14.3, "c": 13.8}, "that resistivity from the small cell, in r²SCAN": {"relaxed": 12.6, "with the host's atoms left on their sites": 12.4}, "the relaxed defect, in r²SCAN": {"nearest atoms' distances from it, Å (and those of their sites in the perfect crystal)": ["1 Al at 1.81 (1.79)", "1 Al at 1.82 (1.86)", "1 Cu at 2.05 (1.84)", "1 Cu at 2.06 (1.85)", "1 Cu at 2.17 (2.03)"], "largest move of a host atom, Å": 0.22, "distance from the site's middle, Å": 1.6, "swelling of the crystal at a fixed number of sites, Å³, from the stress": 4.0, "Bader charge, e": -1.58, "host atoms' median Bader charges, e": {"Al": 1.69}}, "search": {"starts": 6, "of which ended in this form": 4, "next lowest ends, in r²SCAN": [{"eV higher, in the small cell": 1.04, "nearest atoms": {"Al": 2, "Cu": 3}, "shortest distance, Å": 1.77}]}}, {"defect": "O bound to a vacancy on the Cu site 4e", "the added resistivity in the dilute limit, in µΩ·cm per at.%, as a mean over directions": {"r²SCAN": 12.9, "PBEsol": 12.6, "RPBE": 12.2, "LAK": 13.0}, "the methods' range, as % of their mean": 6, "that resistivity along each axis, in r²SCAN": {"a": 10.0, "b": 15.1, "c": 13.4}, "that resistivity from the small cell, in r²SCAN": {"relaxed": 12.7, "with the host's atoms left on their sites": 12.6}, "the relaxed defect, in r²SCAN": {"nearest atoms' distances from it, Å (and those of their sites in the perfect crystal)": ["1 Al at 1.81 (1.80)", "1 Al at 1.82 (1.85)", "1 Cu at 2.04 (1.82)", "1 Cu at 2.05 (1.84)", "1 Cu at 2.18 (2.04)"], "largest move of a host atom, Å": 0.23, "distance from the site's middle, Å": 1.62, "swelling of the crystal at a fixed number of sites, Å³, from the stress": 4.2, "Bader charge, e": -1.58, "host atoms' median Bader charges, e": {"Al": 1.69}}, "search": {"starts": 7, "of which ended in this form": 2, "next lowest ends, in r²SCAN": [{"eV higher, in the small cell": 0.36, "nearest atoms": {"Al": 3, "Cu": 1}, "shortest distance, Å": 1.94}, {"eV higher, in the small cell": 0.37, "nearest atoms": {"Al": 2, "Cu": 2}, "shortest distance, Å": 1.84}, {"eV higher, in the small cell": 0.65, "nearest atoms": {"Al": 1, "Cu": 3}, "shortest distance, Å": 1.77}]}}], "lower pairs": [{"defect": "O at a vacancy of Cu, near Cu on the Al site", "the added resistivity in the dilute limit, in µΩ·cm per at.%, as a mean over directions": {"r²SCAN": 15.7, "PBEsol": 15.3, "RPBE": 14.7, "LAK": 16.0}, "the methods' range, as % of their mean": 8, "its energy less that of O bound to a vacancy on the Al site, which has the same atoms, eV": {"r²SCAN": -0.67, "PBEsol": -0.72, "RPBE": -0.61}, "that resistivity along each axis, in r²SCAN": {"a": 11.1, "b": 18.3, "c": 17.7}, "that resistivity from the small cell, in r²SCAN": {"relaxed": 15.5}, "the relaxed defect, in r²SCAN": {"nearest atoms' distances from it, Å (and those of their sites in the perfect crystal)": ["1 Al at 1.81 (1.79)", "1 Al at 1.82 (1.87)", "1 Cu at 2.05 (1.84)", "1 Cu at 2.06 (1.86)", "1 Cu at 2.19 (2.06)"], "largest move of a host atom, Å": 2.58, "distance from the site's middle, Å": 3.31, "its distance from the nearest site, which is Cu's, Å": 1.58, "host atoms that moved over 1 Å": ["Cu by 2.58 Å, to 0.01 Å from the nearest site, which is Al's"], "swelling of the crystal at a fixed number of sites, Å³, from the stress": 1.5, "Bader charge, e": -1.58, "host atoms' median Bader charges, e": {"Al": 1.69}}, "search": {"starts": 9, "of which ended in this form": 1, "next lowest ends, in r²SCAN": [{"eV higher, in the large cell": 0.04, "nearest atoms": {"Al": 2, "Cu": 3}, "shortest distance, Å": 1.81}, {"eV higher, in the large cell": 0.67, "nearest atoms": {"Al": 1, "Cu": 4}, "shortest distance, Å": 1.8}]}, "doubts": ["Some of these results are doubtful; see the notes after them."], "notes_on_the_results": {"doubts": ["In r²SCAN the pair is hardly bound, if at all, as its energy is +0.01 eV against two separate defects, O bound to a vacancy on the Cu site 2b and Cu on the Al site."]}}], "where it sits": {"about": "Each place's energy over the lowest one's, in eV, with any host atom that it replaces returned to the crystal. Vibrations are left out, and this doesn't say how much dissolves. Those of the lower pairs that have a displaced host atom are left out of all this, and can be the lowest near a bound. The energies depend on the host's chemical potentials, and are given at the two outer bounds, where one of its own point defects costs nothing. A compound that forms a second phase first can stop an eV or more short of either. A functional is left out if those defects lack it, or if in it they would form by themselves. A place that is lowest at both bounds is lowest at any composition, and otherwise these don't settle it.", "at the bound that is rich in Cu": {"between the sites": {"r²SCAN": 0.0, "PBEsol": 0.0, "RPBE": 0.0}, "bound to a vacancy on the Al site": {"r²SCAN": 0.75, "PBEsol": 0.89, "RPBE": 0.62}, "bound to a vacancy on the Cu site 2b": {"r²SCAN": 0.07, "PBEsol": 0.14, "RPBE": 0.02}, "bound to a vacancy on the Cu site 4e": {"r²SCAN": 0.15, "PBEsol": 0.2, "RPBE": 0.08}}, "at the bound that is rich in Al": {"between the sites": {"r²SCAN": 0.11, "PBEsol": 0.06, "RPBE": 0.14}, "bound to a vacancy on the Al site": {"r²SCAN": 1.42, "PBEsol": 1.53, "RPBE": 1.25}, "bound to a vacancy on the Cu site 2b": {"r²SCAN": 0.0, "PBEsol": 0.0, "RPBE": 0.0}, "bound to a vacancy on the Cu site 4e": {"r²SCAN": 0.08, "PBEsol": 0.06, "RPBE": 0.06}}, "halfway between those": {"between the sites": {"r²SCAN": 0.02, "PBEsol": 0.0, "RPBE": 0.06}, "bound to a vacancy on the Al site": {"r²SCAN": 1.05, "PBEsol": 1.18, "RPBE": 0.93}, "bound to a vacancy on the Cu site 2b": {"r²SCAN": 0.0, "PBEsol": 0.04, "RPBE": 0.0}, "bound to a vacancy on the Cu site 4e": {"r²SCAN": 0.08, "PBEsol": 0.1, "RPBE": 0.06}}}, "series": ["The resistivity of O between the sites in conductors for wiring", "The resistivity of foreign atoms between the sites of Cu3Al", "The resistivity of O in place of an atom in conductors for wiring", "The resistivity of foreign atoms on the Al site of Cu3Al", "The resistivity of foreign atoms on the Cu site 2b of Cu3Al", "The resistivity of foreign atoms on the Cu site 4e of Cu3Al", "The resistivity of O paired with a vacancy or a displaced atom in conductors for wiring"], "structures, in r²SCAN": {"crystal": {"primitive vectors, Å": [[-4.1871, 0.0, 0.0], [0.0, 0.0, -4.4774], [0.0, -5.1395, 0.0]], "atoms, Å": ["Al 0 0 -1.4999", "Al -2.0935 -2.5698 -2.9775", "Cu 0 -2.5698 -1.4883", "Cu -2.0935 0 -2.9892", "Cu 0 -3.8501 -3.7419", "Cu 0 -1.2894 -3.7419", "Cu -2.0935 -3.8592 -0.7356", "Cu -2.0935 -1.2803 -0.7356"], "supercell, in primitive vectors": [[0, 2, 2], [0, -2, 2], [3, -2, 0]]}, "O between the sites": {"place in the crystal, Å": [-1.047, -1.285, -2.239], "nearest atoms, from there": ["O 0 0 0", "Al 1.101 1.294 0.746", "Al -1.101 -1.294 -0.746", "Cu 1.176 -1.466 0.854", "Cu -1.176 1.466 -0.854", "Cu 1.162 0.001 -1.714", "Cu -1.162 -0.001 1.714", "Cu 1.064 -2.592 -1.511", "Cu -1.064 2.592 1.511", "Cu -1.047 -2.599 1.535", "Cu 1.047 2.599 -1.535", "Cu -1.054 0.017 -3.017", "Cu 1.054 -0.017 3.017", "Cu -3.146 -1.282 0.756", "Cu 3.146 1.282 -0.756", "Cu -3.146 -0.001 -1.507", "Cu 3.146 0.001 1.507", "Al -3.195 1.283 0.743", "Al 3.195 -1.283 -0.743", "Cu -1.033 -3.829 -0.73", "Cu 1.033 3.829 0.73", "Cu -1.031 -2.549 -2.961", "Cu 1.031 2.549 2.961", "Al 1.05 -3.907 0.748", "Al -1.05 3.907 -0.748"]}, "O bound to a vacancy on the Al site": {"place in the crystal, Å": [0.0, 0.0, -1.5], "nearest atoms, from there": ["O -1.14 -1.385 -0.797", "Cu -0.008 2.511 0", "Cu 2.058 1.257 0.75", "Cu -0.01 1.255 2.203", "Cu 2.106 0.01 -1.48", "Cu 2.11 -1.265 0.768", "Cu -2.101 1.309 0.779", "Cu 0.019 -1.271 2.264", "Cu 0.017 1.319 -2.252", "Cu -2.13 0.161 -1.525", "Cu -2.125 -1.239 0.918", "Cu 0.121 -2.63 0.091", "Cu 0.104 -1.25 -2.346", "Al 2.086 2.558 -1.471", "Cu 2.088 0 2.971", "Al -2.082 2.604 -1.478", "Al 2.147 -2.561 -1.478", "Cu -2.08 0.025 3.013", "Al -2.202 -2.639 -1.521", "Al 4.191 0.002 0", "Al -4.23 -0.002 0", "Cu 0 3.824 2.219", "Cu 2.085 3.841 0.76", "Al 2.08 2.554 2.987", "Cu 2.098 1.281 -3.713", "Cu -2.09 3.866 0.77"]}, "O bound to a vacancy on the Cu site 2b": {"place in the crystal, Å": [0.0, -2.57, -1.488], "nearest atoms, from there": ["O 0.943 1.108 -0.675", "Al -0.056 2.474 0.001", "Al 0.006 -2.487 -0.016", "Cu -2.075 -1.264 0.759", "Al 2.097 -0.048 -1.455", "Cu 0.006 -1.258 2.223", "Al -2.11 0.002 -1.465", "Cu -2.116 1.282 0.783", "Cu -0.014 1.271 2.295", "Cu 2.128 -1.335 0.818", "Cu -0.025 -1.327 -2.324", "Cu 2.184 1.268 0.949", "Cu -0.089 1.277 -2.447", "Cu 2.064 -2.536 -1.469", "Cu -2.079 -2.542 -1.488", "Cu -2.094 2.545 -1.493", "Al -2.095 -0.004 2.993", "Al 2.092 -0.025 3.049", "Cu 2.159 2.678 -1.564", "Cu 4.189 -0.006 0.012", "Cu -4.196 -0.002 0.007", "Cu 0.012 3.816 2.208", "Cu -0.001 -3.829 2.213", "Cu -2.086 -3.828 0.751", "Cu -2.105 3.836 0.759", "Cu 2.078 -1.27 -3.715"]}, "O bound to a vacancy on the Cu site 4e": {"place in the crystal, Å": [0.0, -3.85, -3.742], "nearest atoms, from there": ["O 0.945 0.005 1.32", "Al -0.056 -1.263 2.162", "Cu 0.009 1.266 -2.167", "Cu -2.075 -0.009 -1.454", "Al 0.006 -1.28 -2.187", "Al 2.085 1.271 0.698", "Al -2.114 1.266 0.746", "Cu -2.118 -1.306 0.728", "Cu 2.133 -0.024 -1.547", "Cu -0.028 2.64 -0.007", "Cu -0.008 -2.658 -0.033", "Cu 2.198 -1.454 0.639", "Cu -0.103 1.449 2.332", "Cu 2.067 2.545 -1.461", "Cu -2.083 2.562 -1.463", "Cu -2.089 -2.561 -1.47", "Cu -2.095 -0.008 2.975", "Cu 2.09 -2.593 -1.524", "Cu 2.153 -0.004 3.131", "Cu 4.188 -0.003 -0.014", "Cu -4.197 -0.001 -0.005", "Cu 2.078 3.829 0.765", "Cu 0.011 -3.833 2.225", "Al -2.083 1.291 -3.696", "Cu -2.086 -1.28 -3.713", "Cu 0.001 0.008 -4.453"]}, "O at a vacancy of Cu, near Cu on the Al site": {"place of the site that lost its atom, Å": [0.0, 0.0, -1.5], "nearest atoms, from there": ["Cu 0.01 0.006 0.001", "Cu -0.007 2.534 0.006", "Cu 0.014 -2.539 0.01", "Cu -1.989 -1.269 0.954", "Cu -0.02 1.258 -2.22", "Cu 2.088 0 -1.483", "Cu 2.094 1.277 0.766", "Cu 2.101 -1.276 0.762", "Cu 0.007 1.275 2.241", "Cu -2.059 1.316 0.83", "Cu 0.029 -1.278 -2.25", "Cu 0.042 -1.273 2.261", "O -3.019 -1.091 -0.812", "Al -2.034 -2.468 -1.482", "Al -2.095 2.484 -1.467", "Al 2.087 2.557 -1.472", "Al 2.104 -2.562 -1.473", "Cu 2.099 0.004 2.985", "Cu -2.087 0.023 3.037", "Al -4.188 0.05 -0.032", "Al 4.192 0.003 0", "Cu -2.096 1.258 -3.702", "Cu -0.009 3.835 -2.238", "Cu -2.084 -3.85 0.777", "Cu -2.076 -1.271 -3.777", "Cu -4.187 -1.287 2.261", "Cu -4.222 1.336 -2.303", "Cu -4.248 -2.672 0.074", "Cu -4.275 -1.269 -2.43", "Cu -4.186 -3.847 -2.239"]}}, "run_times": ["r²SCAN relaxation of the perfect crystal in our DFT code (8 atoms): 49 s on 8 vCPUs (AMD EPYC).", "r²SCAN relaxations from several starts, without symmetry, in our DFT code, 7 runs (64 to 65 atoms): 378 to 2,473 s each on 16 vCPUs (AMD EPYC, Intel Xeon, Intel Xeon Platinum 8488C).", "r²SCAN relaxation in our DFT code (193 atoms): 624 s on 16 vCPUs (Intel Xeon 6975P-C).", "r²SCAN relaxation in our DFT code, in which at least one calculation stopped for want of memory, 6 runs: 244 to 2,134 s each on 16 vCPUs (AMD EPYC, AMD EPYC 9755, Intel Xeon, Intel Xeon 6975P-C).", "r²SCAN relaxation in our DFT code, 6 runs (192 to 193 atoms): 27 to 35 s each on one H100.", "r²SCAN search for lower electronic states in our DFT code, 5 runs (64 to 65 atoms): 488 to 977 s each on 16 vCPUs (AMD EPYC, Intel Xeon, Intel Xeon 6975P-C).", "PBEsol stresses of the perfect crystal, for its volume, in our DFT code (8 atoms): 100 s on 8 vCPUs (AMD EPYC).", "PBEsol search for lower electronic states in our DFT code, 5 runs (64 to 65 atoms): 223 to 570 s each on 16 vCPUs (AMD EPYC, AMD EPYC 9755, Intel Xeon 6975P-C).", "RPBE stresses of the perfect crystal, for its volume, in our DFT code (8 atoms): 96 s on 8 vCPUs (AMD EPYC).", "RPBE search for lower electronic states in our DFT code, 5 runs (64 to 65 atoms): 254 to 623 s each on 16 vCPUs (AMD EPYC, AMD EPYC 9755, Intel Xeon 6975P-C, Intel Xeon Platinum 8488C).", "r²SCAN residual resistivity in our DFT code, 9 runs (64 to 193 atoms): 168 to 917 s each on 16 vCPUs (AMD EPYC, AMD EPYC 9755, Intel Xeon, Intel Xeon 6975P-C).", "PBEsol residual resistivity in our DFT code, in which at least one calculation stopped for want of memory, 5 runs: 86 to 495 s each on 16 vCPUs (AMD EPYC, AMD EPYC 9R45, Intel Xeon).", "PBEsol residual resistivity in our DFT code, 5 runs (192 to 193 atoms): 24 to 38 s each on one H100.", "RPBE residual resistivity in our DFT code (193 atoms): 694 s on 16 vCPUs (AMD EPYC 9R45).", "LAK stresses of the perfect crystal, for its volume, in our DFT code (8 atoms): 55 s on 8 vCPUs (AMD EPYC).", "LAK residual resistivity in our DFT code, in which at least one calculation stopped for want of memory, 5 runs: 3 to 471 s each on 16 vCPUs (AMD EPYC, Intel Xeon, Intel Xeon 6975P-C).", "LAK residual resistivity in our DFT code, 5 runs (192 to 193 atoms): 42 to 52 s each on one H100.", "r²SCAN single point on the perfect supercell in our DFT code, 2 runs (64 to 192 atoms): 45 to 227 s each on 16 vCPUs (AMD EPYC, Intel Xeon).", "PBEsol single point on the perfect supercell in our DFT code (192 atoms): 98 s on 16 vCPUs (AMD EPYC).", "RPBE single point on the perfect supercell in our DFT code (192 atoms): 155 s on 16 vCPUs (AMD EPYC).", "r²SCAN stresses of the perfect crystal, for its volume, in our DFT code (8 atoms): 63 s on 8 vCPUs (Intel Xeon).", "r²SCAN residual resistivity in our DFT code, in which at least one calculation stopped for want of memory, 4 runs: 95 to 263 s each on 16 vCPUs (AMD EPYC, Intel Xeon, Intel Xeon 6975P-C).", "r²SCAN residual resistivity in our DFT code, 4 runs (192 atoms): 46 to 50 s each on one H100.", "RPBE residual resistivity in our DFT code, in which at least one calculation stopped for want of memory, 4 runs: 3 to 6 s each on 16 vCPUs (AMD EPYC, AMD EPYC 9755, Intel Xeon, Intel Xeon 6975P-C).", "RPBE residual resistivity in our DFT code, 4 runs (192 atoms): 41 to 44 s each on one H100."]}